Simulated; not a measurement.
{"formula": "HfTa2Mo3", "space_group": "P4/mmm", "property": "plasma frequency and Fermi velocity", "method": {"name": "r²SCAN", "program": "The DFT code and BoltzTraP2 26.3.1", "known_error": "In our tests on 28 metals, its plasma frequencies missed the measured ones by 13% in the median and were mostly too high, most of all in the magnets Fe and FeSn, at 1.7 and 2.6 times the measured."}, "notes": ["BoltzTraP2 interpolated the bands from 1200 irreducible k-points. The sums over the Fermi surface are at 300 K, without spin–orbit coupling. The plasma frequency is Drude's, unscreened. All electrons are taken to have one mean free path λ, which isn't calculated. Correlations that make electrons heavier are left out."], "structure": {"cell": {"a": 3.234, "c": 9.824}, "sites": [["Hf", "1a", 0, 0, 0], ["Ta", "2g", 0, 0, 0.3354], ["Mo", "1d", 0.5, 0.5, 0.5], ["Mo", "2h", 0.5, 0.5, 0.1769]], "relaxed_in": "r²SCAN", "starting_structure": "a calculated one from the Alexandria database"}, "values": {"plasma_frequency_eV": 6.83, "rms_fermi_velocity_1e5_m_per_s": 5.41, "resistivity_times_mean_free_path_1e-16_ohm_m2": 6.39, "lowest_plasma_frequency_eV": 5.51, "highest_plasma_frequency_eV": 7.4, "resistivity_times_mean_free_path_along_best_axis_1e-16_ohm_m2": 5.44, "resistivity_times_mean_free_path_along_worst_axis_1e-16_ohm_m2": 9.81}, "ground_state": {"method": "r²SCAN", "program": "dft", "energy_above_hull_meV_per_atom": 67, "magnetic_order": "none"}, "notes_on_the_results": {"notes": ["The plasma frequency is 7.40 eV in the ab plane and 5.51 along c, with a root mean square of 6.83. On their own k-mesh, these sums have 1.05 states per eV and atom at the Fermi level.", "The resistivity times λ is 5.44 × 10⁻¹⁶ Ω m² in the ab plane and 9.81 along c, with a harmonic mean of 6.39."]}, "run_times": {"this_property": ["r²SCAN single point with band energies, 5 runs (6 atoms, 432 k-points): from 5 s (bands at 84 k-points) to 28 s (bands at 320 k-points) on 4 vCPUs (AMD EPYC), summing to 1.7 min.", "r²SCAN single point with band energies, 2 runs (6 atoms, 432 k-points): 7 s (bands at 480 k-points) and 18 s (bands at 1,200 k-points) on 16 vCPUs (AMD EPYC).", "BoltzTraP2, band interpolation and Boltzmann transport, 4 runs (6 atoms, 9 bands): from 7 s (84 irreducible k-points) to 16 s (1,200 irreducible k-points) on 4 vCPUs, summing to 46 s.", "Together these used 16 vCPU-minutes."]}}